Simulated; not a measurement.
{"material": "Fe(110) on Ta-ended TaN(10−11) (tungsten carbide structure)", "family": "metal films on conducting carbides and nitrides", "design": {"metal": "Fe(110)", "substrate": "theta-TaN(10-11):Ta"}, "interface": "Fe(110) on Ta-ended TaN(10−11) (tungsten carbide structure)", "metal_structure": "bcc", "model": "A clean film on a clean face, at 0 K. It is strained to a common cell with at least six of its atoms to a layer, and never to a smaller one or a multiple of that, even where the two lattices match, so it usually meets the face at many different sites. The work of adhesion is the work to part them, or twice the metal's surface energy if that is less. The contact angle follows from it by the Young–Dupré equation.", "method": "r²SCAN+rVV10 with PAW at 450 eV, in the DFT code. The learned potential PET-MAD searched for the face's reconstruction and the film's placing, and DFT relaxed the lowest that it found, with the ceramic's lower half held and the film's outer layers rigid. There is no dipole correction. Each material's crystal and surface energy, and an insulator's band edges, were calculated once beforehand, and aren't among this design's timed runs.", "check_against_measurements": {"summary": "The work of adhesion was compared with published wetting, mostly read at second hand (Samsonov 1980, Xiao 1996, Nicholas 1998, Frage 2002, and others). Nearly all is of liquid drops, whose works were divided by 0.78, the median ratio of the liquids' measured tensions to the calculated surface energies. Only six pairs on these crystals were scored, too few for a verdict. Changes between Ag, Cu, Co and Ni on TiN were 0.89 J/m² off, against 1.68 for predicting none. The one change of substrate was 2.7 J/m² off, against a single doubtful angle for Co on ZrN, so the least change is supported only for a change of metal. On TiN and TiC, Ag, Cu, Co and Sn came out 0.5 to 1.2 J/m² too high. Pairs that reacted in the laboratory or were disputed were left out, though some are allowed here, such as Co on TiC. The angle was not scored, and the height is unchecked. Those six are all on the rock salt structure. Two that were found later, Cu on Mo₂C and Ag on Ti₂SnC, were missed by 0.1 and 0.2 J/m². The second was calculated to wet fully, so its value is just twice silver's surface energy. The other structures are unchecked, as are films of Sb, Bi and compounds.", "properties": {"work of adhesion": {"bar": "missed, with an error in a change of 1.30 J/m² where at most 0.45 was allowed, on 4 independent changes where 8 were needed", "least_change_taken_as_resolved": "1.5 J/m²"}}}, "warnings": ["This face's ending names its highest atoms, or an ionic crystal's highest cation, which needn't make up its whole outer plane.", "PET-MAD has no spin and distorts iron films, so this placing is little better than random. A defect left in the film can lower the work by about 0.25 J/m².", "The pair was screened for reactions by a potential with no spin, which can miss this metal's."], "caution": "Some of these results are doubtful; see the notes after them.", "work_of_adhesion_J_per_m2": 4.31, "work_to_part_J_per_m2": 4.31, "work_to_part_before_sides_relax_J_per_m2": 4.66, "work_to_part_by_PET_MAD_J_per_m2": 5.25, "given_back_as_sides_relax_J_per_m2": {"film": 0.17, "ceramic": 0.17}, "contact_angle_degrees": 59, "metal_surface_energy_J_per_m2": 2.84, "ceramic_surface_energy_mean_of_both_faces_J_per_m2": 3.71, "first_layer_above_highest_ceramic_atom_angstrom": 2.18, "first_layer_to_nearest_ceramic_atom": {"Fe–N": {"least_angstrom": 2.32, "mean_angstrom": 3.0, "film_atoms": 8, "film_atoms_near_the_least": 2, "near_means_within_angstrom": 0.35}, "Fe–Ta": {"least_angstrom": 2.43, "mean_angstrom": 2.67, "film_atoms": 8, "film_atoms_near_the_least": 5, "near_means_within_angstrom": 0.35}}, "in_the_top_angstrom_of_a_cell_of_the_bare_face": "1 Ta and 1 N", "area_angstrom2": 45.0, "film_principal_strains": [0.0223, -0.0455], "angle_as_laid_between_film_shortest_in_plane_bond_and_face_shortest_repeat_degrees": 11.4, "k_mesh": [5, 3, 1], "crystals": ["TaN is indexed in P-6m2, with a = 2.930 Å, c = 2.880 Å, as DFT relaxed it. It started from the Crystallography Open Database's entry 1538016, which PET-MAD relaxed first."], "structure_relaxed_by_PET_MAD": {"cell_angstrom": [[-5.153, -2.737, 0.0], [6.127, -5.474, 0.0], [0.0, 0.0, 26.611]], "elements": ["N", "N", "N", "N", "Ta", "Ta", "Ta", "Ta", "N", "N", "N", "N", "Ta", "Ta", "Ta", "Ta", "N", "N", "N", "N", "Ta", "Ta", "Ta", "Ta", "N", "N", "N", "N", "Ta", "Ta", "Ta", "Ta", "N", "N", "N", "N", "Ta", "Ta", "Ta", "Ta", "Fe", "Fe", "Fe", "Fe", "Fe", "Fe", "Fe", "Fe", "Fe", "Fe", "Fe", "Fe", "Fe", "Fe", "Fe", "Fe", "Fe", "Fe", "Fe", "Fe", "Fe", "Fe", "Fe", "Fe", "Fe", "Fe", "Fe", "Fe", "Fe", "Fe", "Fe", "Fe"], "positions_angstrom": [[-0.085, -3.107, 5.5], [-4.193, -3.107, 5.5], [2.979, -5.844, 5.5], [-1.13, -5.844, 5.5], [2.152, -3.96, 5.764], [-1.956, -3.96, 5.764], [-0.912, -1.223, 5.764], [1.107, -6.698, 5.764], [1.076, -5.117, 7.324], [2.121, -2.38, 7.324], [-1.988, -2.38, 7.324], [5.184, -5.117, 7.324], [0.06, -3.16, 7.636], [-4.048, -3.16, 7.636], [3.124, -5.898, 7.636], [-0.984, -5.898, 7.636], [-0.939, -4.346, 9.235], [0.106, -1.608, 9.235], [2.125, -7.083, 9.235], [3.169, -4.346, 9.235], [1.124, -5.137, 9.558], [2.168, -2.396, 9.554], [-1.942, -2.392, 9.553], [5.234, -5.132, 9.559], [1.159, -3.588, 11.121], [-2.938, -3.581, 11.128], [4.242, -6.319, 11.128], [0.125, -6.324, 11.146], [-0.908, -4.362, 11.457], [0.157, -1.618, 11.469], [2.189, -7.098, 11.483], [3.216, -4.372, 11.471], [-0.827, -2.801, 12.938], [-4.867, -2.791, 13.052], [2.271, -5.572, 13.035], [-1.9, -5.595, 12.986], [1.132, -3.64, 13.375], [-2.86, -3.6, 13.466], [4.325, -6.3, 13.465], [0.163, -6.327, 13.445], [1.449, -10.461, 15.394], [-1.055, -9.819, 15.716], [-1.45, -12.079, 15.897], [-2.22, -5.846, 14.953], [-2.929, -8.219, 15.113], [1.584, -7.972, 15.174], [-5.313, -7.515, 15.519], [-0.672, -7.354, 15.594], [2.31, -10.073, 17.435], [0.443, -8.759, 17.149], [0.204, -11.304, 17.2], [-1.498, -5.652, 17.254], [-1.934, -8.248, 17.329], [-2.549, -10.509, 17.305], [-3.623, -6.739, 16.84], [-4.243, -9.03, 16.991], [1.353, -11.152, 19.093], [-0.823, -10.126, 19.093], [-1.224, -12.521, 19.093], [-2.598, -6.704, 19.093], [-2.999, -9.099, 19.093], [1.754, -8.757, 19.093], [-5.175, -8.072, 19.093], [-0.422, -7.73, 19.093], [2.641, -10.468, 21.111], [0.465, -9.441, 21.111], [0.065, -11.836, 21.111], [-1.31, -6.02, 21.111], [-1.711, -8.415, 21.111], [-2.111, -10.81, 21.111], [-3.887, -7.388, 21.111], [-4.287, -9.783, 21.111]]}, "structure_relaxed_by_DFT": {"cell_angstrom": [[-5.153, -2.737, 0.0], [6.127, -5.474, 0.0], [0.0, 0.0, 26.611]], "elements": ["N", "N", "N", "N", "Ta", "Ta", "Ta", "Ta", "N", "N", "N", "N", "Ta", "Ta", "Ta", "Ta", "N", "N", "N", "N", "Ta", "Ta", "Ta", "Ta", "N", "N", "N", "N", "Ta", "Ta", "Ta", "Ta", "N", "N", "N", "N", "Ta", "Ta", "Ta", "Ta", "Fe", "Fe", "Fe", "Fe", "Fe", "Fe", "Fe", "Fe", "Fe", "Fe", "Fe", "Fe", "Fe", "Fe", "Fe", "Fe", "Fe", "Fe", "Fe", "Fe", "Fe", "Fe", "Fe", "Fe", "Fe", "Fe", "Fe", "Fe", "Fe", "Fe", "Fe", "Fe"], "positions_angstrom": [[-0.085, -3.107, 5.5], [-4.193, -3.107, 5.5], [2.979, -5.844, 5.5], [-1.13, -5.844, 5.5], [2.152, -3.96, 5.764], [-1.956, -3.96, 5.764], [-0.912, -1.223, 5.764], [1.107, -6.698, 5.764], [1.076, -5.117, 7.324], [2.121, -2.38, 7.324], [-1.988, -2.38, 7.324], [5.184, -5.117, 7.324], [0.06, -3.16, 7.636], [-4.048, -3.16, 7.636], [3.124, -5.898, 7.636], [-0.984, -5.898, 7.636], [-0.939, -4.346, 9.235], [0.106, -1.608, 9.235], [2.125, -7.083, 9.235], [3.169, -4.346, 9.235], [1.122, -5.136, 9.553], [2.162, -2.396, 9.548], [-1.947, -2.393, 9.55], [5.229, -5.132, 9.555], [1.166, -3.588, 11.122], [-2.94, -3.581, 11.123], [4.232, -6.32, 11.134], [0.127, -6.328, 11.133], [-0.901, -4.364, 11.456], [0.155, -1.62, 11.466], [2.181, -7.107, 11.492], [3.213, -4.376, 11.478], [-0.828, -2.819, 12.916], [-4.906, -2.819, 13.015], [2.248, -5.566, 13.044], [-1.893, -5.572, 12.936], [1.169, -3.61, 13.372], [-2.89, -3.656, 13.41], [4.311, -6.339, 13.446], [0.138, -6.312, 13.398], [1.263, -10.313, 15.605], [-0.902, -9.232, 15.874], [-1.224, -11.52, 15.791], [-2.58, -5.698, 15.54], [-2.995, -8.177, 15.356], [1.671, -7.908, 15.463], [-5.252, -7.245, 15.628], [-0.52, -6.92, 15.725], [2.581, -9.591, 17.678], [0.447, -8.533, 17.709], [0.036, -10.95, 17.728], [-1.357, -5.14, 17.671], [-1.79, -7.529, 17.682], [-2.198, -9.935, 17.712], [-3.923, -6.493, 17.634], [-4.312, -8.872, 17.644], [1.305, -10.265, 19.714], [-0.87, -9.239, 19.714], [-1.271, -11.634, 19.714], [-2.646, -5.817, 19.714], [-3.046, -8.212, 19.714], [1.706, -7.87, 19.714], [-5.222, -7.186, 19.714], [-0.47, -6.844, 19.714], [2.594, -9.581, 21.733], [0.418, -8.554, 21.733], [0.017, -10.95, 21.733], [-1.358, -5.133, 21.733], [-1.758, -7.528, 21.733], [-2.159, -9.923, 21.733], [-3.934, -6.502, 21.733], [-4.335, -8.897, 21.733]]}, "notes_on_the_results": {"warnings": ["Some of the ceramic's atoms have moments in the joined cell, so its bare slab was relaxed with spin too, from those moments. That lowered it by 0.22 J/m², with moments that ended at up to 0.20 μB. The work to part allows for this, though only roughly, since the two cells' moments needn't be arranged alike. The ceramic's surface energy doesn't."]}, "run_times": ["search of a film's placings with PET-MAD (72 atoms): 74 s on 16 vCPUs (AMD EPYC).", "r²SCAN+rVV10 relaxation of a slab, 7 runs (32 to 72 atoms): 49 to 4,874 s each on 16 vCPUs (AMD EPYC, Intel Xeon)."]}